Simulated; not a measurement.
{"series": "Ions by the loss of X from Cu(OH)X, in the gas", "what_changes": "the ligand X", "about": "These values are gathered from the members' own records, and the series may have further members that aren't given here. A pair of members is compared in the methods that have both. The methods disagree on it if two put it in opposite orders, each by more than any stated margin, and it's otherwise too close to tell if one is within that margin. Signs are counted likewise. A percentage is null where the mean size is within the margin. Agreement between methods doesn't show that they're right.", "quantities": [{"quantity": "the threshold at 0 K of dissociative attachment, with the electron on what is lost, in eV", "methods_and_checks": ["A threshold is the least energy that an electron has to bring for the parts at rest, with no barrier or resonance calculated, and a negative one means that the step gives out energy. Single points in PySCF, in a triple-zeta basis with diffuse functions (quadruple zeta for CCSD(T)), on ωB97X-D3(BJ) structures, with a shared spin–orbit shift and, unless the value is vertical, zero-point energy. A member may never have been made. Each ion has the lowest form that any start reached. Other isomers weren't searched for, and may lie lower. Thresholds of attachment aren't checked against measurements."], "members": [{"member": "e⁻ + CuCp(OH) → Cu(OH) + Cp⁻ (X = Cp)", "note": "The double hybrid lies 0.70 eV outside the other functionals' range for this value. Either side may be wrong, as where one determinant describes a species badly.", "ωB97M-V": 0.28, "PBE0-D3(BJ)": 0.46, "r²SCAN-D4": 0.8, "B2GP-PLYP-D3(BJ)": -0.43, "CCSD(T)": 0.44}, {"member": "e⁻ + CuF(OH) → Cu(OH) + F⁻ (X = F)", "note": "The double hybrid lies 0.67 eV outside the other functionals' range for this value. Either side may be wrong, as where one determinant describes a species badly.", "ωB97M-V": 0.53, "PBE0-D3(BJ)": 0.72, "r²SCAN-D4": 1.06, "B2GP-PLYP-D3(BJ)": -0.15, "CCSD(T)": 0.46}, {"member": "e⁻ + CuCl(OH) → Cu(OH) + Cl⁻ (X = Cl)", "note": "The double hybrid lies 0.68 eV outside the other functionals' range for this value. Either side may be wrong, as where one determinant describes a species badly.", "ωB97M-V": -0.48, "PBE0-D3(BJ)": -0.23, "r²SCAN-D4": 0.08, "B2GP-PLYP-D3(BJ)": -1.16, "CCSD(T)": -0.55}, {"member": "e⁻ + Cu(OH)2 → Cu(OH) + OH⁻ (X = OH, hydroxo)", "note": "The double hybrid lies 0.68 eV outside the other functionals' range for this value. Either side may be wrong, as where one determinant describes a species badly.", "ωB97M-V": 1.23, "PBE0-D3(BJ)": 1.49, "r²SCAN-D4": 1.83, "B2GP-PLYP-D3(BJ)": 0.55, "CCSD(T)": 1.15}, {"member": "e⁻ + Cu(OH)(Me-amd) → Cu(OH) + Me-amd⁻ (X = Me-amd, N,N'-dimethylacetamidinato)", "ωB97M-V": 0.97, "PBE0-D3(BJ)": 1.21, "r²SCAN-D4": 1.39, "B2GP-PLYP-D3(BJ)": 0.46}, {"member": "e⁻ + Cu(OH)(iPr-amd) → Cu(OH) + iPr-amd⁻ (X = iPr-amd, N,N'-diisopropylacetamidinato)", "ωB97M-V": 0.87, "PBE0-D3(BJ)": 1.11, "r²SCAN-D4": 1.29, "B2GP-PLYP-D3(BJ)": 0.37}, {"member": "e⁻ + Cu(OH)(dmap) → Cu(OH) + dmap⁻ (X = dmap, 1-dimethylamino-2-propoxo)", "ωB97M-V": 1.46, "PBE0-D3(BJ)": 1.61, "r²SCAN-D4": 1.82, "B2GP-PLYP-D3(BJ)": 1.0}], "agreement": {"margin": 0.05, "all methods": {"on_each_member's_sign": {"agree": 4, "disagree": 3}, "on_each_pair's_order": {"agree": 19, "disagree": 0, "too_close_to_tell": 2}}, "PBE0-D3(BJ) against ωB97M-V": {"on_each_member's_sign": {"agree": 7, "disagree": 0}, "on_each_pair's_order": {"agree": 21, "disagree": 0}, "mean_difference": 0.216, "mean_absolute_difference_as_percent_of_the_mean_size": 25.9, "mean_absolute_difference_in_changes_between_members_as_percent_of_their_mean_size": 6.4}, "r²SCAN-D4 against ωB97M-V": {"on_each_member's_sign": {"agree": 6, "disagree": 1}, "on_each_pair's_order": {"agree": 20, "disagree": 0, "too_close_to_tell": 1}, "mean_difference": 0.487, "mean_absolute_difference_as_percent_of_the_mean_size": 58.6, "mean_absolute_difference_in_changes_between_members_as_percent_of_their_mean_size": 13.6}, "B2GP-PLYP-D3(BJ) against ωB97M-V": {"on_each_member's_sign": {"agree": 5, "disagree": 2}, "on_each_pair's_order": {"agree": 21, "disagree": 0}, "mean_difference": -0.603, "mean_absolute_difference_as_percent_of_the_mean_size": 72.5, "mean_absolute_difference_in_changes_between_members_as_percent_of_their_mean_size": 15.7}, "CCSD(T) against ωB97M-V": {"on_each_member's_sign": {"agree": 4, "disagree": 0}, "on_each_pair's_order": {"agree": 5, "disagree": 0, "too_close_to_tell": 1}, "mean_difference": -0.015, "mean_absolute_difference_as_percent_of_the_mean_size": 15.1, "mean_absolute_difference_in_changes_between_members_as_percent_of_their_mean_size": 13.4}}}, {"quantity": "the threshold at 0 K of dissociative ionisation, in eV", "methods_and_checks": ["A threshold is the least energy that an electron has to bring for the parts at rest, with no barrier or resonance calculated, and a negative one means that the step gives out energy. Single points in PySCF, in a triple-zeta basis with diffuse functions (quadruple zeta for CCSD(T)), on ωB97X-D3(BJ) structures, with a shared spin–orbit shift and, unless the value is vertical, zero-point energy. A member may never have been made. Each ion has the lowest form that any start reached. Other isomers weren't searched for, and may lie lower. The check that follows covers only the members that are marked as within it. On 16 measured thresholds of dissociative ionisation (of halomethanes, three hydrides and three carbonyls), ωB97M-V is off by a mean of 0.25 eV (2.1%), which passes the limit of 3% that was set beforehand, as do its trends."], "members": [{"member": "e⁻ + CuCp(OH) → Cu(OH)⁺ + Cp + 2 e⁻ (X = Cp)", "note": "ωB97M-V is 0.37 eV from CCSD(T) for this value, so the main value is unsure.", "ωB97M-V": 11.27, "PBE0-D3(BJ)": 11.33, "r²SCAN-D4": 11.61, "B2GP-PLYP-D3(BJ)": 10.85, "CCSD(T)": 11.64}, {"member": "e⁻ + CuF(OH) → Cu(OH)⁺ + F + 2 e⁻ (X = F)", "ωB97M-V": 13.07, "PBE0-D3(BJ)": 13.08, "r²SCAN-D4": 13.48, "B2GP-PLYP-D3(BJ)": 12.65, "CCSD(T)": 13.19}, {"member": "e⁻ + CuCl(OH) → Cu(OH)⁺ + Cl + 2 e⁻ (X = Cl)", "ωB97M-V": 12.31, "PBE0-D3(BJ)": 12.43, "r²SCAN-D4": 12.78, "B2GP-PLYP-D3(BJ)": 11.79, "CCSD(T)": 12.36}, {"member": "e⁻ + Cu(OH)2 → Cu(OH)⁺ + OH + 2 e⁻ (X = OH, hydroxo)", "ωB97M-V": 12.15, "PBE0-D3(BJ)": 12.2, "r²SCAN-D4": 12.57, "B2GP-PLYP-D3(BJ)": 11.73, "CCSD(T)": 12.31}, {"member": "e⁻ + Cu(OH)(Me-amd) → Cu(OH)⁺ + Me-amd + 2 e⁻ (X = Me-amd, N,N'-dimethylacetamidinato)", "ωB97M-V": 11.87, "PBE0-D3(BJ)": 11.91, "r²SCAN-D4": 12.08, "B2GP-PLYP-D3(BJ)": 11.68}, {"member": "e⁻ + Cu(OH)(iPr-amd) → Cu(OH)⁺ + iPr-amd + 2 e⁻ (X = iPr-amd, N,N'-diisopropylacetamidinato)", "ωB97M-V": 11.98, "PBE0-D3(BJ)": 12.03, "r²SCAN-D4": 12.21, "B2GP-PLYP-D3(BJ)": 11.8}, {"member": "e⁻ + Cu(OH)(dmap) → Cu(OH)⁺ + dmap + 2 e⁻ (X = dmap, 1-dimethylamino-2-propoxo)", "ωB97M-V": 12.47, "PBE0-D3(BJ)": 12.37, "r²SCAN-D4": 12.51, "B2GP-PLYP-D3(BJ)": 12.33}], "agreement": {"margin": 0.05, "all methods": {"on_each_member's_sign": {"agree": 7, "disagree": 0}, "on_each_pair's_order": {"agree": 15, "disagree": 3, "too_close_to_tell": 3}}, "PBE0-D3(BJ) against ωB97M-V": {"on_each_member's_sign": {"agree": 7, "disagree": 0}, "on_each_pair's_order": {"agree": 20, "disagree": 1}, "mean_difference": 0.0329, "mean_absolute_difference_as_percent_of_the_mean_size": 0.5, "mean_absolute_difference_in_changes_between_members_as_percent_of_their_mean_size": 11.1}, "r²SCAN-D4 against ωB97M-V": {"on_each_member's_sign": {"agree": 7, "disagree": 0}, "on_each_pair's_order": {"agree": 19, "disagree": 2}, "mean_difference": 0.303, "mean_absolute_difference_as_percent_of_the_mean_size": 2.5, "mean_absolute_difference_in_changes_between_members_as_percent_of_their_mean_size": 27.3}, "B2GP-PLYP-D3(BJ) against ωB97M-V": {"on_each_member's_sign": {"agree": 7, "disagree": 0}, "on_each_pair's_order": {"agree": 18, "disagree": 1, "too_close_to_tell": 2}, "mean_difference": -0.327, "mean_absolute_difference_as_percent_of_the_mean_size": 2.7, "mean_absolute_difference_in_changes_between_members_as_percent_of_their_mean_size": 26.7}, "CCSD(T) against ωB97M-V": {"on_each_member's_sign": {"agree": 4, "disagree": 0}, "on_each_pair's_order": {"agree": 5, "disagree": 0, "too_close_to_tell": 1}, "mean_difference": 0.175, "mean_absolute_difference_as_percent_of_the_mean_size": 1.4, "mean_absolute_difference_in_changes_between_members_as_percent_of_their_mean_size": 18.0}}}, {"quantity": "the threshold at 0 K of dissociative attachment, with the electron on what remains, in eV", "methods_and_checks": ["A threshold is the least energy that an electron has to bring for the parts at rest, with no barrier or resonance calculated, and a negative one means that the step gives out energy. Single points in PySCF, in a triple-zeta basis with diffuse functions (quadruple zeta for CCSD(T)), on ωB97X-D3(BJ) structures, with a shared spin–orbit shift and, unless the value is vertical, zero-point energy. A member may never have been made. Each ion has the lowest form that any start reached. Other isomers weren't searched for, and may lie lower. Thresholds of attachment aren't checked against measurements."], "members": [{"member": "e⁻ + CuCp(OH) → Cu(OH)⁻ + Cp (X = Cp)", "note": "The double hybrid lies 0.70 eV outside the other functionals' range for this value. Either side may be wrong, as where one determinant describes a species badly.", "ωB97M-V": 1.16, "PBE0-D3(BJ)": 1.18, "r²SCAN-D4": 1.32, "B2GP-PLYP-D3(BJ)": 0.47, "CCSD(T)": 1.31}, {"member": "e⁻ + CuF(OH) → Cu(OH)⁻ + F (X = F)", "note": "The double hybrid lies 0.66 eV outside the other functionals' range for this value. Either side may be wrong, as where one determinant describes a species badly.", "ωB97M-V": 2.97, "PBE0-D3(BJ)": 2.93, "r²SCAN-D4": 3.18, "B2GP-PLYP-D3(BJ)": 2.26, "CCSD(T)": 2.86}, {"member": "e⁻ + CuCl(OH) → Cu(OH)⁻ + Cl (X = Cl)", "note": "The double hybrid lies 0.80 eV outside the other functionals' range for this value. Either side may be wrong, as where one determinant describes a species badly.", "ωB97M-V": 2.21, "PBE0-D3(BJ)": 2.27, "r²SCAN-D4": 2.48, "B2GP-PLYP-D3(BJ)": 1.41, "CCSD(T)": 2.03}, {"member": "e⁻ + Cu(OH)2 → Cu(OH)⁻ + OH (X = OH, hydroxo)", "note": "The double hybrid lies 0.70 eV outside the other functionals' range for this value. Either side may be wrong, as where one determinant describes a species badly.", "ωB97M-V": 2.05, "PBE0-D3(BJ)": 2.05, "r²SCAN-D4": 2.28, "B2GP-PLYP-D3(BJ)": 1.35, "CCSD(T)": 1.98}, {"member": "e⁻ + Cu(OH)(Me-amd) → Cu(OH)⁻ + Me-amd (X = Me-amd, N,N'-dimethylacetamidinato)", "ωB97M-V": 1.76, "PBE0-D3(BJ)": 1.76, "r²SCAN-D4": 1.79, "B2GP-PLYP-D3(BJ)": 1.29}, {"member": "e⁻ + Cu(OH)(iPr-amd) → Cu(OH)⁻ + iPr-amd (X = iPr-amd, N,N'-diisopropylacetamidinato)", "ωB97M-V": 1.87, "PBE0-D3(BJ)": 1.88, "r²SCAN-D4": 1.91, "B2GP-PLYP-D3(BJ)": 1.42}, {"member": "e⁻ + Cu(OH)(dmap) → Cu(OH)⁻ + dmap (X = dmap, 1-dimethylamino-2-propoxo)", "ωB97M-V": 2.37, "PBE0-D3(BJ)": 2.22, "r²SCAN-D4": 2.22, "B2GP-PLYP-D3(BJ)": 1.95}], "agreement": {"margin": 0.05, "all methods": {"on_each_member's_sign": {"agree": 7, "disagree": 0}, "on_each_pair's_order": {"agree": 16, "disagree": 3, "too_close_to_tell": 2}}, "PBE0-D3(BJ) against ωB97M-V": {"on_each_member's_sign": {"agree": 7, "disagree": 0}, "on_each_pair's_order": {"agree": 20, "disagree": 0, "too_close_to_tell": 1}, "mean_difference": -0.0143, "mean_absolute_difference_as_percent_of_the_mean_size": 1.9, "mean_absolute_difference_in_changes_between_members_as_percent_of_their_mean_size": 10.9}, "r²SCAN-D4 against ωB97M-V": {"on_each_member's_sign": {"agree": 7, "disagree": 0}, "on_each_pair's_order": {"agree": 19, "disagree": 2}, "mean_difference": 0.113, "mean_absolute_difference_as_percent_of_the_mean_size": 7.6, "mean_absolute_difference_in_changes_between_members_as_percent_of_their_mean_size": 26.2}, "B2GP-PLYP-D3(BJ) against ωB97M-V": {"on_each_member's_sign": {"agree": 7, "disagree": 0}, "on_each_pair's_order": {"agree": 19, "disagree": 1, "too_close_to_tell": 1}, "mean_difference": -0.606, "mean_absolute_difference_as_percent_of_the_mean_size": 29.5, "mean_absolute_difference_in_changes_between_members_as_percent_of_their_mean_size": 27.0}, "CCSD(T) against ωB97M-V": {"on_each_member's_sign": {"agree": 4, "disagree": 0}, "on_each_pair's_order": {"agree": 5, "disagree": 0, "too_close_to_tell": 1}, "mean_difference": -0.0525, "mean_absolute_difference_as_percent_of_the_mean_size": 6.1, "mean_absolute_difference_in_changes_between_members_as_percent_of_their_mean_size": 18.4}}}]}